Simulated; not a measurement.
{"formula": "RbEuMo2O8", "space_group": "P4/nnc", "property": "magnetic ground state among collinear orders", "method": {"name": "r²SCAN", "program": "dft", "known_error": "On compounds whose moments are Eu's in our tests, it told rightly whether a magnet has a net moment or is an antiferromagnet in 40 of 65, gave a net moment to 25 of the 51 antiferromagnets, and gave moments to all 6 that have no magnetic order. Its competing phases and elements may have used any of our builds. Put on one zero, their energies agreed within 0.13 meV per atom in nine of ten, but about one magnetic run in fifty ended in another state."}, "notes": ["The moments are spins alone, and a site's is that within a sphere whose radius is about 0.4 of its atom's shortest bond.", "r²SCAN puts Eu's filled 4f levels too high, which narrows the gap of a compound of divalent Eu or closes it, and its volume can be 5% too small. It also binds trivalent Eu too weakly, by about 0.6 eV for each Eu atom beyond its usual error, in our test against measurement.", "Beside the open 4f shell of trivalent Ce, Eu or Yb, the gap in r²SCAN usually opens at the 4f levels, and was 4 to 8 times too narrow in our tests on five oxides."], "caution": "Some of these results are doubtful; see the notes after them.", "values": {"magnetic_order": "ferromagnetic", "kind_of_order_is_decided_in_this_method": false, "net_moment_μB_per_formula_unit": 6.0, "magnetisation_T": 0.37, "site_moments_μB": {"Eu": 5.98}, "list_of_orders": [{"order": "parallel spins", "energy_meV_per_magnetic_atom": 0}, {"order": "spins opposed in none of the Eu–Eu pairs at 6.30 Å and half at 6.50 Å", "energy_meV_per_magnetic_atom": 0.2}, {"order": "spins opposed in half of the Eu–Eu pairs at 6.30 Å and half at 6.50 Å", "energy_meV_per_magnetic_atom": 0.3}, {"order": "spins opposed in none of the Eu–Eu pairs at 6.30 Å and all at 6.50 Å", "energy_meV_per_magnetic_atom": 0.4}, {"order": "spins opposed in all of the Eu–Eu pairs at 6.30 Å and half at 6.50 Å", "energy_meV_per_magnetic_atom": 0.4}]}, "structure": {"origin_choice": 2, "cell": {"a": 6.302, "c": 9.475}, "sites": [["Rb", "2a", 0.25, 0.25, 0.25], ["Eu", "2b", 0.25, 0.25, 0.75], ["Mo", "4d", 0.25, 0.75, 0], ["O", "16k", 0.0527, 0.6405, 0.111]], "relaxed_in": "r²SCAN", "starting_structure": "a guess, made by putting other elements into another crystal's structure, and relaxing or resizing it with learned potentials"}, "ground_state": {"method": "r²SCAN", "program": "dft", "energy_above_hull_meV_per_atom": 0}, "notes_on_the_results": {"notes": ["By their coarse meshes of k-points, the list's energies can be several meV off.", "The lowest orders that were compared lie within 1 meV per magnetic atom of each other, so in this method the crystal would order only below about 10 K, if at all, unless other pairs of spins couple more strongly.", "Its Eu has a moment of about 6 μB, which marks it as trivalent, or nearly so. The real trivalent ion has no moment in its ground state, since its orbital moment, which is left out here, cancels its spin. r²SCAN also puts its one empty majority-spin 4f level at or just above the Fermi level, which closes any real gap or makes it far too narrow.", "The magnetic order is undecided, since the lowest states are too close to rank with confidence. One of them has opposed spins and no net moment, and the values are for another.", "This is the lowest state found from five collinear starts. The list's distances and energies, per Eu, are from rougher runs with fewer k-points, on the structure relaxed from parallel spins. With the full k-points, and relaxed only where that promised a gain, the best other state of short period (spins opposed in none of the pairs at 6.30 Å and all at 6.50 Å) lies 0.4 meV per Eu higher. An order that turns over less often, as with two layers up and two down, or unevenly, as with one spin in four, lies closer to parallel spins, at +0.2 meV per Eu with the full k-points, but isn't counted as the best other state. At least one more order whose period is longer than the shortest in its direction lies closer too, and isn't counted either. In the rougher runs, an opposed order at +0.4 meV per Eu has a gap in r²SCAN that is 0.15 eV wider than parallel spins'."]}}